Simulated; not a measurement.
{"formula": "Co2Nb2O7", "space_group": "C2/m", "property": "relaxed structure and formation energy", "method": {"name": "r²SCAN+U (U = 2.3 eV on Co)", "program": "dft", "known_error": "On oxides and halides with a U in our tests, it missed measured formation enthalpies by 0.03 eV per atom and volumes by 1% on average. Its competing phases and elements may have used any of our builds. Put on one zero, their energies agreed within 0.13 meV per atom in nine of ten, but about one magnetic run in fifty ended in another state."}, "notes": ["The hull is built from a list of measured and predicted phases of these elements, in the same method. Most of those were relaxed by a learned potential and then loosely by DFT, which in a few left the potential's cell as it was.", "The energies of the metals with a U, and of O₂, F₂ and Cl₂, each have a shift that is fitted to measured formation enthalpies.", "A label such as O1 counts that element's sites, in the structure's order.", "The formation energy is relative to Co's fitted energy, bcc Nb and O₂'s fitted energy.", "Our list of phases has no other structure of this formula, so none was compared.", "Its gap is called direct or indirect in the zone of the magnetic cell, which is twice as large as the crystal's primitive cell and folds its bands.", "In our tests on oxides, the gap in r²SCAN with a U missed measured ones by 0.5 eV on average, and was about as often too wide as too narrow.", "r²SCAN+U can choose the wrong magnetic order, or give one to a crystal that really has none."], "caution": "Some of these results are doubtful; see the notes after them.", "structure": {"cell": {"a": 6.656, "b": 8.522, "c": 5.285, "beta": 101.14}, "sites": [["Co", "4g", 0, 0.3108, 0], ["Nb", "4i", 0.2558, 0, 0.3997], ["O", "2c", 0, 0, 0.5], ["O", "4i", 0.4404, 0, 0.7295], ["O", "8j", 0.227, 0.1825, 0.2118]], "relaxed_in": "r²SCAN+U (U = 2.3 eV on Co)", "before_relaxation": {"source": "a guess, made by putting other elements into a known structure and scaling its cell", "space_group": "C2/m", "cell": {"a": 6.851, "b": 8.89, "c": 5.064, "beta": 103.6}, "sites": [["Co", "4g", 0, 0.311, 0], ["Nb", "4i", 0.239, 0, 0.403], ["O", "2c", 0, 0, 0.5], ["O", "4i", 0.41, 0, 0.719], ["O", "8j", 0.231, 0.161, 0.214]]}}, "values": {"formation_energy_eV_per_atom": -2.32, "energy_above_hull_meV_per_atom": 84, "band_gap_eV": 2.9, "gap_is_direct": true, "least_direct_gap_eV": 2.9, "density_g_per_cm3": 4.69, "volume_Å3_per_atom": 13.37, "magnetic_order": "antiferromagnetic", "kind_of_order_is_decided_in_this_method": true, "net_moment_μB_per_formula_unit": 0.0, "dimensions_of_bonding": 3, "is_polar": false, "nearest_neighbours_Å": {"Nb–O": 1.84, "Co–O": 2.02}, "neighbours": {"Co": "6 O (2 at 2.02, 2 at 2.14 and 2 at 2.31 Å)", "Nb": "5 O (4 at 1.84 to 1.93 and 1 at 2.26 Å) [NbO₅ trigonal bipyramid]", "O1": "2 Nb at 1.88 Å (180° apart)", "O2": "2 Nb at 1.93 and 2.26 Å and 2 Co at 2.14 Å", "O3": "1 Nb at 1.84 Å and 2 Co at 2.02 and 2.31 Å"}, "shortest_distances_of_other_pairs_Å": {"Nb–Nb": 3.22, "Co–Co": 3.23, "Co–Nb": 3.32}, "lowest_mixture_of_other_formulas": [{"formula": "CoNb2O6", "space_group": "Pbcn", "share_of_atoms": 0.818, "formation_energy_eV_per_atom": -2.664, "structure_is_from": "the Materials Project"}, {"formula": "CoO", "space_group": "P6_3mc", "share_of_atoms": 0.182, "formation_energy_eV_per_atom": -1.233, "structure_is_from": "the Materials Project"}], "energy_above_that_mixture_meV_per_atom": 84}, "notes_on_the_results": {"notes": ["DFT reaches this structure both by itself and after a learned potential has taken the relaxation's first steps. No distortion of lower symmetry was looked for, except any that an order of spins or orbitals brings, so the crystal may be unstable against one.", "Through its 6 O, Co shares edges with 3 Co and 2 Nb, and corners with 4 Nb. Through its 5 O, Nb shares edges with 2 Co and 1 Nb, and corners with 4 Co and 1 Nb (Nb–O–Nb 180°).", "The CoO in the mixture lies 4 meV per atom below its usual form, which is in space group Fm-3m (COD 1533087).", "Occupations of the d shells' natural orbitals, out of 1 for each spin, with U = 2.3 eV on Co: Co, majority 1.00 × 3, 0.99 × 2 and minority 0.99 × 2, 0.10, 0.08, 0.05.", "The electrons with a U may settle in several states, and this is the lowest that a search found in this cell."]}, "run_times": {"relaxation_and_ground_state": ["The learned potential PET-OMat, first guess at the structure, which DFT may not use (11 atoms): 11 s on 4 vCPUs (AMD EPYC).", "r²SCAN+U single point, 20 runs: from 9 s (11 atoms, 75 k-points, light settings) to 34 s (22 atoms, 40 k-points, spin-polarised, light settings) on 4 vCPUs (AMD EPYC), summing to 5.8 min.", "r²SCAN+U single point, 6 runs (spin-polarised): from 13 s (22 atoms, 54 k-points, light settings) to 27 s (22 atoms, 144 k-points) on 16 vCPUs (AMD EPYC), summing to 2.1 min.", "r²SCAN+U search for the lowest filling of the orbitals, 3 runs (spin-polarised, light settings): from 27 s (22 atoms, 12 k-points) to 2.7 min (11 atoms, 3×3×3 k-mesh) on 4 vCPUs (AMD EPYC), summing to 5.8 min.", "r²SCAN+U relaxation, 2 runs (11 atoms, spin-polarised): 17 s (75 k-points, 8 steps) and 26 s (48 k-points, 7 steps) on 16 vCPUs (AMD EPYC).", "r²SCAN+U single point with band energies, 2 runs (22 atoms, 144 k-points, spin-polarised): 14 s (bands at 6 k-points) and 33 s (bands at 98 k-points) on 16 vCPUs (AMD EPYC).", "Together these used 1.7 vCPU-hours."]}}